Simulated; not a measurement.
{"formula": "Nb2C", "space_group": "Pnma", "property": "lattice thermal conductivity", "of": {"temperature_K": 300}, "method": {"name": "the phonons' Boltzmann equation with three-phonon, four-phonon and isotope scattering but none by electrons, and wave-like tunnelling between branches, on forces from r²SCAN", "program": "The DFT code, phono3py 4.13 and FourPhonon 1.3, with our own scripts for the force constants", "known_error": "In our test on six metals, against the lattice's part in published calculations that have the electrons' scattering, three came within 15% and three were about 2 to 4 times too high, and four carbides and nitrides that we checked for their high values were 4 to 9 times too high."}, "notes": ["The conductivity is a mean over directions, for the perfect lattice as it is at 0 K, whether or not that survives to this temperature.", "The force constants were fitted to the forces in 118 randomly displaced supercells, without the long-range forces of Born charges, which need a gap.", "In r²SCAN the crystal has no gap, or one of under 0.1 eV. Heat that electrons carry, which is most of a good metal's, is left out, and so is their scattering of phonons. In our test, InAs, InSb and black phosphorus, whose calculated gaps are under 0.1 eV, came within 13% of their measured conductivities. Cu, TiC and θ-TaN came within 15% of the lattice's part in published calculations that have that scattering, but W was 4 times as high. Al was about 2 to 3.5 times as high as published even without it. TiN, HfN, TaC and NbC, which were checked for their high values, were 4 to 9 times as high as published lattice parts.", "The strongest bonds set the cubic forces' share, which says little of a loosely held atom.", "The carriers' medians are weighted by the heat that each mode carries, and that of the free path needn't be the product of the other two. These medians follow whichever modes still carry the heat, so more scattering can raise them.", "The carriers' speed along a direction is only its part that way, and the figures that name no direction are of the mean.", "Branches are counted from the lowest at each wavevector.", "The phonons' mesh has 675 wavevectors, and a listed mode's share of the heat is that of all its equivalent wavevectors together. The modes nearest Γ also stand for the longer waves that the mesh misses, so their shares, and those of the lowest frequencies, depend on the mesh.", "The grains' walls are taken to scatter every phonon.", "The heat capacity and the diffusivity too are the vibrations' alone.", "The supercells' electrons are smeared by 0.2 eV, which weakens any anomaly that comes from the Fermi surface.", "Wavevectors q are in the reciprocal axes of the conventional cell."], "caution": "Some of these results are doubtful; see the notes after them.", "values": {"conductivity_W_per_m_K": 100, "conductivity_by_axis_W_per_m_K": {"a": 57, "b": 200, "c": 52}, "isotopically_pure_conductivity_W_per_m_K": 100, "conductivity_in_100_nm_grains_W_per_m_K": 37, "lattice_thermal_diffusivity_mm2_per_s": 45, "isochoric_heat_capacity_MJ_per_m3_K": 2.32, "heat_carriers": {"median_free_path_nm": 170, "median_speed_km_per_s": 2.5, "median_lifetime_ps": 60, "percent_of_heat_capacity_that_carries_half_the_heat": 8.3}, "heat_carriers_along_the_best_direction": {"median_speed_km_per_s": 1.8, "median_lifetime_ps": 62, "percent_of_heat_capacity_that_carries_half_the_heat": 6.9}, "heat_carriers_along_the_worst_direction": {"median_speed_km_per_s": 2.1, "median_lifetime_ps": 58, "percent_of_heat_capacity_that_carries_half_the_heat": 2.1}, "frequency_below_which_heat_is_carried_cm-1": {"50%": 150, "90%": 213}, "percent_of_heat_by_frequency_cm-1": {"0 to 75": 13, "75 to 100": 6, "100 to 125": 13, "125 to 150": 18, "150 to 175": 19, "175 to 200": 14, "200 to 225": 11, "over 225": 5}, "percent_of_heat_by_branch": {"1": 11, "2": 13, "3": 14, "4": 8, "5": 10, "6": 7, "7 to 36": 37}, "modes_that_carry_the_most_heat": [{"branch": 3, "at": "q = (0, 0, 1/9)", "equivalent_wavevectors": 2, "frequency_cm-1": 54, "speed_km_per_s": 7.2, "lifetime_ps": 120, "percent_of_heat": 1.2}, {"branch": 3, "at": "q = (1/5, 1/15, 1/9)", "equivalent_wavevectors": 8, "frequency_cm-1": 81, "speed_km_per_s": 6.2, "lifetime_ps": 44, "percent_of_heat": 0.9}, {"branch": 3, "at": "q = (0, 1/15, 0)", "equivalent_wavevectors": 2, "frequency_cm-1": 53, "speed_km_per_s": 7.2, "lifetime_ps": 89, "percent_of_heat": 0.8}, {"branch": 3, "at": "q = (0, 1/15, 1/9)", "equivalent_wavevectors": 4, "frequency_cm-1": 69, "speed_km_per_s": 6.4, "lifetime_ps": 60, "percent_of_heat": 0.8}, {"branch": 3, "at": "q = (1/5, 1/15, 0)", "equivalent_wavevectors": 4, "frequency_cm-1": 67, "speed_km_per_s": 6.9, "lifetime_ps": 54, "percent_of_heat": 0.8}, {"branch": 5, "at": "q = (2/5, 2/15, 1/9)", "equivalent_wavevectors": 8, "frequency_cm-1": 133, "speed_km_per_s": 5.3, "lifetime_ps": 63, "percent_of_heat": 0.8}, {"branch": 3, "at": "q = (1/5, 0, 1/9)", "equivalent_wavevectors": 4, "frequency_cm-1": 69, "speed_km_per_s": 6.8, "lifetime_ps": 47, "percent_of_heat": 0.7}, {"branch": 5, "at": "q = (1/5, 2/15, 2/9)", "equivalent_wavevectors": 8, "frequency_cm-1": 135, "speed_km_per_s": 4.7, "lifetime_ps": 70, "percent_of_heat": 0.6}], "heat_capacity_weighted_anharmonic_linewidth_percent_of_frequency": 0.086, "cubic_forces_at_classical_thermal_displacements_percent_of_harmonic": 12, "four_phonon_percent_of_heat_carrying_phonons_scattering": 8, "tunnelling_percent_of_conductivity": 0}, "measured": ["Measured on Nb2C (hcp, P63/mmc): thermal conductivity 17 W/(m K) (296 K)."], "structure": {"cell": {"a": 10.973, "b": 3.093, "c": 4.976}, "sites": [["Nb", "4c", 0.0461, 0.25, 0.246], ["Nb", "4c", 0.2033, 0.25, 0.7348], ["C", "4c", 0.3756, 0.25, 0.4902]], "relaxed_in": "r²SCAN", "starting_structure": "a calculated one from the Materials Project"}, "ground_state": {"method": "r²SCAN", "program": "dft", "energy_above_hull_meV_per_atom": 0, "magnetic_order": "none"}, "notes_on_the_results": {"notes": ["Its phonons live so long that scattering by electrons, which is left out, may well dominate. So the conductivity may be several times too high, and fall too fast with temperature.", "The conductivity would be 24% higher without four-phonon scattering, and 28% lower in the relaxation-time approximation. The rise without four-phonon scattering is more than those collisions' share suggests, partly since it rests on modes with little other scattering, which are sampled coarsely.", "Our own correction for the longest sound waves, which phono3py's mesh samples poorly, gives 4% of the conductivity.", "A separate calculation of its harmonic spectrum, by frozen waves, found no imaginary mode at its own wavevectors."]}, "run_times": {"this_property": ["Drawing of randomly displaced supercells: 1 s on 4 vCPUs (AMD EPYC).", "r²SCAN single point, 122 runs: from 14 s (36 atoms, 45 k-points) to 88 s (60 atoms, 60 k-points) on 16 vCPUs, summing to 80 min.", "phono3py and FourPhonon, phonon Boltzmann transport with three-phonon scattering and randomly sampled four-phonon processes, after a fit of force constants to given forces (12 atoms, 675 three-phonon q-points): 2.7 min on 16 vCPUs (AMD EPYC).", "Together these used 22 vCPU-hours."]}}